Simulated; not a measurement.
{"formula": "FeNiIr2", "space_group": "C2/m", "property": "band gap", "method": {"name": "HSE06, without phonons or spin–orbit coupling", "program": "dft", "known_error": "In our tests HSE06 closed several narrow gaps, of up to 0.3 eV, and an optical one of 0.75 eV. A zero can also be false where the real crystal has a lower symmetry."}, "notes": ["The remaining notes are on the crystal's structure and ground state.", "r²SCAN puts the magnetic metals Cr, Fe and Co too low in energy beside many of their compounds, so one that has been made can seem unstable, most of all where that element is among its competing phases.", "r²SCAN can give a metal moments that are too large, or that the real one lacks, and can choose the wrong order."], "structure": {"cell": {"a": 8.502, "b": 2.676, "c": 4.646, "beta": 100.43}, "sites": [["Fe", "2a", 0, 0, 0], ["Ni", "2d", 0, 0.5, 0.5], ["Ir", "4i", 0.2517, 0, 0.7488]], "relaxed_in": "r²SCAN", "starting_structure": "a calculated one from the Alexandria database"}, "values": {"band_gap_eV": 0.0}, "ground_state": {"method": "r²SCAN", "program": "dft", "energy_above_hull_meV_per_atom": 40, "band_gap_eV": 0.0, "band_gap_with_spin_orbit_eV": 0.0, "magnetic_order": "antiferromagnetic"}, "run_times": {"this_property": ["HSE06 single point with band energies (8 atoms, 150 k-points, bands at 8 k-points, spin-polarised): 44 s on 16 vCPUs (Intel Xeon).", "HSE06 single point (8 atoms, 150 k-points, spin-polarised): 27 s on 16 vCPUs (Intel Xeon).", "Together these used 19 vCPU-minutes."]}}